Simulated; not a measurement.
{"formula": "La(CO3)F", "space_group": "P-62m", "property": "point defect", "of": {"defect": "Hf on La's site"}, "method": {"name": "r²SCAN supercell at one k-point, searched from several starting structures in PBEsol, corrected for its size, and set against HSE06's band edges", "program": "VASP 6.6.1, with our DFT code for the band edges and the permittivity, and pydefect 0.10.1 for the correction", "known_error": "Twenty donors' levels were 0.15 eV from measured ones on average, but the seven deeper than 0.1 eV were 0.4 off and the worst 1.4; formation energies were 0.5 eV off for Schottky and Frenkel pairs, nearly all in halides, and a like calculation of neutral oxygen vacancies was 0.8 eV off."}, "notes": ["Charges from +1 to −1 were calculated, in a supercell of 108 atoms whose images lie 9.8 Å apart. There, at one mean-value k-point, away from Γ, VASP relaxed eleven defect structures with PBEsol, and then, with r²SCAN, the best at each charge that the defect held. A relaxation stops, often at its first step in the second functional, once it is predicted to gain under 4 meV more in the first or 8 meV in the second, and that gain is counted. One that runs out of steps may have up to 50 meV left. The size correction (after Kumagai and Oba) uses a static permittivity of 12.6 to 13.6 by axis.", "Only the nearest neighbours are listed, so longer bonds may be left out.", "Spin–orbit coupling is left out, though it is strong in the 5d shell of Hf, so any level or spin that involves that shell is less sure.", "The remaining notes are on the crystal's structure and ground state.", "The gap in r²SCAN is typically 20 to 30% too narrow, by our tests."], "caution": "Some of these results are doubtful; see the notes after them.", "values": {"stable_charges": null, "transition_levels": null, "formation_energy_with_fermi_level_at_valence_band_top_eV": null, "formation_energy_with_fermi_level_in_mid_gap_eV": null}, "structure": {"cell": {"a": 7.254, "c": 4.922}, "sites": [["La", "3f", 0.3271, 0, 0], ["C", "3g", 0.6015, 0, 0.5], ["O", "3g", 0.4231, 0, 0.5], ["O", "6i", 0.6853, 0, 0.2715], ["F", "1a", 0, 0, 0], ["F", "2c", "1/3", "2/3", 0]], "relaxed_in": "r²SCAN", "starting_structure": "a calculated one from the Materials Project"}, "ground_state": {"method": "r²SCAN", "program": "our DFT code", "energy_above_hull_meV_per_atom": 0, "magnetic_order": "none"}, "notes_on_the_results": {"notes": ["The band edges are HSE06's, by our DFT code, 6.8 eV apart. Aligned by the mean electrostatic potential, HSE06's valence-band top lies 0.85 eV below r²SCAN's, and its conduction-band bottom 1.06 eV above r²SCAN's, whose gap is 4.93 eV with the supercell's settings. Unless it is said below, a deep level stays put while those edges move, so its depth changes by that edge's shift.", "The defect's levels aren't settled, since at a charge of 0 and −1 the whole cell rearranged.", "The study goes on without counting those runs of the defect, so none of the numbers below is settled. That leaves no calculated state at a charge of −1, though one there may be stable. It may lie far lower, so any formation energy below may be far too high, and any charge beyond those that were calculated is a guess. Started from the distortion around one of the defect's states, the perfect supercell falls by 0.45 eV in PBEsol, and each state's energy may hold a gain of that kind. As the Fermi level rises through the gap, the defect's charge goes from +1 to 0. (+1/0) lies 5.39 eV above the valence-band top and 1.45 eV below the conduction-band bottom.", "At a charge of +1, it has 3 F at 2.06 to 2.11 Å and 4 O at 2.11 to 2.19 Å, where La had 3 F at 2.37 to 2.44 Å and 8 O at 2.56 to 2.92 Å (of which 4 O are now 3.05 to 3.28 Å away), and lies 0.3 Å off the site, and 2 O atoms have moved 0.7 to 0.8 Å towards the defect's site. At a charge of 0, with one unpaired electron and 46% of the atoms' spin on one Hf, it has 4 O at 2.12 to 2.24 Å and 3 F at 2.13 to 2.20 Å, where La had 3 F at 2.37 to 2.44 Å and 8 O at 2.56 to 2.92 Å (of which 4 O are now 3.13 to 3.31 Å away), and lies 0.4 Å off the site, and 2 O atoms have moved 0.7 to 0.8 Å towards the defect's site.", "Formation energy, not settled: 1.54 eV with the Fermi level in mid-gap (−1.88 eV at the valence-band top and 3.50 eV at the conduction-band bottom), under the conditions of growth that favour the defect most, with chemical potentials, counted from the elements at 0 K, of −7.31 eV for Hf and −8.17 eV for La, in equilibrium with elemental C, solid LaF₃ from the Materials Project, solid CO₂ from the Materials Project and solid HfO₂ from the Materials Project. Where the energy is below zero, the defect would form until it had moved the Fermi level.", "At a charge of 0 the defect can capture a hole from the valence-band top, which frees 5.39 eV. Its luminescence isn't settled, since its levels aren't, so these numbers are only for information. The atoms then move, by 2.9 amu^½ Å in mass-weighted distance, and give 0.76 eV to phonons, so the emission peaks at 4.63 eV. Of that relaxation, 0.40 eV is the correction for the cell's size, mostly for the ions' polarisation beyond it. The motion and its forces are only those within the cell. By the forces that set off that motion, the phonons' mean energy is 86 meV, and so the Huang–Rhys factor is 8.8. That makes the band 0.60 eV wide at half its height in the cold, and 0.62 eV at 300 K. The two states' parabolas cross 7.1 eV up, which is the classical barrier to capture without light. Any error in HSE06's gap passes into these energies.", "At a charge of 0 and −1 at least one starting structure didn't settle, or rearranged the whole cell, and is left out. Where Hf has a partly filled d or f shell, its levels are less sure, since r²SCAN misplaces such a shell. Much of the conduction-band bottom lies on La, whose 4f levels r²SCAN misplaces, so the defect's levels are less sure than usual.", "These further numbers aren't settled. States at a charge of 0 and −1 aren't counted, since the whole cell rearranged. If they are counted, then by r²SCAN's own states, at +1, 0 and −1, (+1/−1) lies 1.85 eV below the conduction-band bottom, and the uncounted state at a charge of 0 misses being stable by 0.17 eV."]}, "run_times": {"this_property": ["Our DFT code, r²SCAN single point (18 atoms, 80 k-points): 11 s on 4 vCPUs (AMD EPYC).", "Our DFT code, HSE06 single point with band energies (18 atoms, 36 k-points, bands at 2 k-points): 55 s on 16 vCPUs (AMD EPYC).", "Our DFT code, r²SCAN single point with band energies (18 atoms, 96 k-points, bands at 4 k-points): 11 s on 4 vCPUs (AMD EPYC).", "Our DFT code, r²SCAN DFPT Γ-point phonons, permittivity and Born charges with their ground state (18 atoms, 80 k-points, further k-points of its own for the field's response): 50 s on 16 vCPUs (AMD EPYC).", "pydefect, finite-size charge corrections, 13 runs: 2 to 3 s each on 4 vCPUs, summing to 31 s.", "Its runs, timed or not, include those on the perfect crystal, and any on an element, but not those behind its hull of competing phases."]}}